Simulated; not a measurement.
{"series": "on β-Si₃N₄(0001) with 6.0 NH₂ and 6.0 NH per nm²: PdL₂ binds at N–H and loses L as HL", "what_changes": "the ligand L", "about": "These values are gathered from the members' own records, and the series may have further members that aren't given here. A pair of members is compared in the methods that have both. The methods disagree on it if two put it in opposite orders, each by more than any stated margin, and it's otherwise too close to tell if one is within that margin. Signs are counted likewise. A percentage is null where the mean size is within the margin. Agreement between methods doesn't show that they're right.", "quantities": [{"quantity": "the adsorption energy, in eV", "methods_and_checks": [{"for": ["acac"], "about": "Plane-wave PAW DFT on slabs in VASP 6.6.1, with no zero-point terms. A learned potential proposed the structures, r²SCAN+rVV10 converged them, and any other method is a single point on those. This sort of step missed our check against measurements. Against 4 measured apparent activation energies, of silanes with silica's OH and of water with Al–CH₃, with zero-point terms added, r²SCAN+rVV10 was off by 0.27 eV on average (31% of their mean size), and too low in 2. On the same structures the error was 0.26 eV (30%) in HSE06-D3(BJ), 0.28 eV (33%) in rev-vdW-DF2, 0.48 eV (56%) in RPBE. Of 5 differences over 0.3 eV between those cases, r²SCAN+rVV10 had the right sign in 3, and was off by 0.45 eV (55%) on average. One reference was measured in supercritical CO₂, and one is our slope through two measured rates. No barrier of a metal precursor, or on a nitride, was checked. As a rough test of energies, one molecule's ligand exchanges in r²SCAN+rVV10 released this share of a whole cycle's measured heat, which includes the film's condensation: 72% for Al₂O₃. These checks, and any counts of repeated searches, are from calculations in our DFT code, another code. On our DFT code's structures for 81 cases, VASP's barriers and energies differed from that code's by a mean 0.016 eV in r²SCAN+rVV10 (1.4% of their mean size), by 0.009 eV or less in HSE06-D3(BJ) and RPBE (under 1%), and by 0.031 eV in rev-vdW-DF2 (3%). In the 38 quickest of 64 cases that were repeated whole, r²SCAN+rVV10's values differed by a median 0.013 eV (1%). But three of those searches ended with another path or site, and had values up to fourfold, or 1.5 eV, apart. RPBE has no dispersion term, so can put a state that dispersion binds, as it does a large adsorbed molecule, far too high. The methods' agreement is therefore also counted without it. A value “on a cluster” is a hybrid's on the slab, corrected to the named method on a cluster that is cut from it, and so isn't independent of that hybrid's."}, {"for": ["hfac"], "about": "Plane-wave PAW DFT on slabs in VASP 6.6.1, with no zero-point terms. A learned potential proposed the structures, r²SCAN+rVV10 converged them, and any other method is a single point on those. This sort of step missed our check against measurements. Against 4 measured apparent activation energies, of silanes with silica's OH and of water with Al–CH₃, with zero-point terms added, r²SCAN+rVV10 was off by 0.27 eV on average (31% of their mean size), and too low in 2. On the same structures the error was 0.26 eV (30%) in HSE06-D3(BJ), 0.28 eV (33%) in rev-vdW-DF2, 0.48 eV (56%) in RPBE. Of 5 differences over 0.3 eV between those cases, r²SCAN+rVV10 had the right sign in 3, and was off by 0.45 eV (55%) on average. One reference was measured in supercritical CO₂, and one is our slope through two measured rates. No barrier of a metal precursor, or on a nitride, was checked. As a rough test of energies, one molecule's ligand exchanges in r²SCAN+rVV10 released this share of a whole cycle's measured heat, which includes the film's condensation: 72% for Al₂O₃. These checks, and any counts of repeated searches, are from calculations in our DFT code, another code. On our DFT code's structures for 81 cases, VASP's barriers and energies differed from that code's by a mean 0.016 eV in r²SCAN+rVV10 (1.4% of their mean size), by 0.009 eV or less in HSE06-D3(BJ) and RPBE (under 1%), and by 0.031 eV in rev-vdW-DF2 (3%). In the 38 quickest of 64 cases that were repeated whole, r²SCAN+rVV10's values differed by a median 0.013 eV (1%). But three of those searches ended with another path or site, and had values up to fourfold, or 1.5 eV, apart. RPBE has no dispersion term, so can put a state that dispersion binds, as it does a large adsorbed molecule, far too high. The methods' agreement is therefore also counted without it."}], "members": [{"member": "acac", "note": "Its own record lists a doubt. Its largest rise ends at a product far above its lowest.", "r²SCAN+rVV10": -1.06, "HSE06-D3(BJ)": -1.12, "rev-vdW-DF2": -0.93, "RPBE": 0.44, "ωB97M-V on a cluster": -1.11}, {"member": "hfac", "note": "Its own record lists a doubt. Its path starts with one bond already parted, for which no saddle was located. Its largest rise ends at a product far above its lowest.", "r²SCAN+rVV10": -1.17, "HSE06-D3(BJ)": -0.97, "rev-vdW-DF2": -0.92, "RPBE": 0.63}], "agreement": {"margin": 0.03, "all methods but RPBE and ωB97M-V on a cluster": {"on_each_member's_sign": {"agree": 2, "disagree": 0}, "on_each_pair's_order": {"agree": 0, "disagree": 1}}, "all methods": {"on_each_member's_sign": {"agree": 0, "disagree": 2}, "on_each_pair's_order": {"agree": 0, "disagree": 1}}, "HSE06-D3(BJ) against r²SCAN+rVV10": {"on_each_member's_sign": {"agree": 2, "disagree": 0}, "on_each_pair's_order": {"agree": 0, "disagree": 1}, "mean_difference": 0.07, "mean_absolute_difference_as_percent_of_the_mean_size": 11.7, "mean_absolute_difference_in_changes_between_members_as_percent_of_their_mean_size": 236.4}, "rev-vdW-DF2 against r²SCAN+rVV10": {"on_each_member's_sign": {"agree": 2, "disagree": 0}, "on_each_pair's_order": {"agree": 0, "disagree": 0, "too_close_to_tell": 1}, "mean_difference": 0.19, "mean_absolute_difference_as_percent_of_the_mean_size": 17.0, "mean_absolute_difference_in_changes_between_members_as_percent_of_their_mean_size": 109.1}, "RPBE against r²SCAN+rVV10": {"on_each_member's_sign": {"agree": 0, "disagree": 2}, "on_each_pair's_order": {"agree": 0, "disagree": 1}, "mean_difference": 1.65, "mean_absolute_difference_as_percent_of_the_mean_size": 148.0, "mean_absolute_difference_in_changes_between_members_as_percent_of_their_mean_size": 272.7}}}, {"quantity": "the reaction energy, in eV", "methods_and_checks": [{"for": ["acac"], "about": "Plane-wave PAW DFT on slabs in VASP 6.6.1, with no zero-point terms. A learned potential proposed the structures, r²SCAN+rVV10 converged them, and any other method is a single point on those. This sort of step missed our check against measurements. Against 4 measured apparent activation energies, of silanes with silica's OH and of water with Al–CH₃, with zero-point terms added, r²SCAN+rVV10 was off by 0.27 eV on average (31% of their mean size), and too low in 2. On the same structures the error was 0.26 eV (30%) in HSE06-D3(BJ), 0.28 eV (33%) in rev-vdW-DF2, 0.48 eV (56%) in RPBE. Of 5 differences over 0.3 eV between those cases, r²SCAN+rVV10 had the right sign in 3, and was off by 0.45 eV (55%) on average. One reference was measured in supercritical CO₂, and one is our slope through two measured rates. No barrier of a metal precursor, or on a nitride, was checked. As a rough test of energies, one molecule's ligand exchanges in r²SCAN+rVV10 released this share of a whole cycle's measured heat, which includes the film's condensation: 72% for Al₂O₃. These checks, and any counts of repeated searches, are from calculations in our DFT code, another code. On our DFT code's structures for 81 cases, VASP's barriers and energies differed from that code's by a mean 0.016 eV in r²SCAN+rVV10 (1.4% of their mean size), by 0.009 eV or less in HSE06-D3(BJ) and RPBE (under 1%), and by 0.031 eV in rev-vdW-DF2 (3%). In the 38 quickest of 64 cases that were repeated whole, r²SCAN+rVV10's values differed by a median 0.013 eV (1%). But three of those searches ended with another path or site, and had values up to fourfold, or 1.5 eV, apart. RPBE has no dispersion term, so can put a state that dispersion binds, as it does a large adsorbed molecule, far too high. The methods' agreement is therefore also counted without it. A value “on a cluster” is a hybrid's on the slab, corrected to the named method on a cluster that is cut from it, and so isn't independent of that hybrid's."}, {"for": ["hfac"], "about": "Plane-wave PAW DFT on slabs in VASP 6.6.1, with no zero-point terms. A learned potential proposed the structures, r²SCAN+rVV10 converged them, and any other method is a single point on those. This sort of step missed our check against measurements. Against 4 measured apparent activation energies, of silanes with silica's OH and of water with Al–CH₃, with zero-point terms added, r²SCAN+rVV10 was off by 0.27 eV on average (31% of their mean size), and too low in 2. On the same structures the error was 0.26 eV (30%) in HSE06-D3(BJ), 0.28 eV (33%) in rev-vdW-DF2, 0.48 eV (56%) in RPBE. Of 5 differences over 0.3 eV between those cases, r²SCAN+rVV10 had the right sign in 3, and was off by 0.45 eV (55%) on average. One reference was measured in supercritical CO₂, and one is our slope through two measured rates. No barrier of a metal precursor, or on a nitride, was checked. As a rough test of energies, one molecule's ligand exchanges in r²SCAN+rVV10 released this share of a whole cycle's measured heat, which includes the film's condensation: 72% for Al₂O₃. These checks, and any counts of repeated searches, are from calculations in our DFT code, another code. On our DFT code's structures for 81 cases, VASP's barriers and energies differed from that code's by a mean 0.016 eV in r²SCAN+rVV10 (1.4% of their mean size), by 0.009 eV or less in HSE06-D3(BJ) and RPBE (under 1%), and by 0.031 eV in rev-vdW-DF2 (3%). In the 38 quickest of 64 cases that were repeated whole, r²SCAN+rVV10's values differed by a median 0.013 eV (1%). But three of those searches ended with another path or site, and had values up to fourfold, or 1.5 eV, apart. RPBE has no dispersion term, so can put a state that dispersion binds, as it does a large adsorbed molecule, far too high. The methods' agreement is therefore also counted without it."}], "members": [{"member": "acac", "note": "Its own record lists a doubt. Its largest rise ends at a product far above its lowest.", "r²SCAN+rVV10": -0.05, "HSE06-D3(BJ)": -0.36, "rev-vdW-DF2": -0.08, "RPBE": 0.69}, {"member": "hfac", "note": "Its own record lists a doubt. Its largest rise ends at a product far above its lowest.", "r²SCAN+rVV10": -0.56, "HSE06-D3(BJ)": -0.76, "rev-vdW-DF2": -0.53, "RPBE": 0.32}], "agreement": {"margin": 0.03, "all methods but RPBE": {"on_each_member's_sign": {"agree": 2, "disagree": 0}, "on_each_pair's_order": {"agree": 1, "disagree": 0}}, "all methods": {"on_each_member's_sign": {"agree": 0, "disagree": 2}, "on_each_pair's_order": {"agree": 1, "disagree": 0}}, "HSE06-D3(BJ) against r²SCAN+rVV10": {"on_each_member's_sign": {"agree": 2, "disagree": 0}, "on_each_pair's_order": {"agree": 1, "disagree": 0}, "mean_difference": -0.255, "mean_absolute_difference_as_percent_of_the_mean_size": 83.6, "mean_absolute_difference_in_changes_between_members_as_percent_of_their_mean_size": 21.6}, "rev-vdW-DF2 against r²SCAN+rVV10": {"on_each_member's_sign": {"agree": 2, "disagree": 0}, "on_each_pair's_order": {"agree": 1, "disagree": 0}, "mean_difference": 0.0, "mean_absolute_difference_as_percent_of_the_mean_size": 9.8, "mean_absolute_difference_in_changes_between_members_as_percent_of_their_mean_size": 11.8}, "RPBE against r²SCAN+rVV10": {"on_each_member's_sign": {"agree": 0, "disagree": 2}, "on_each_pair's_order": {"agree": 1, "disagree": 0}, "mean_difference": 0.81, "mean_absolute_difference_as_percent_of_the_mean_size": 265.6, "mean_absolute_difference_in_changes_between_members_as_percent_of_their_mean_size": 27.5}}}]}